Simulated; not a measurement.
{"formula": "MgCd2S3", "space_group": "Imm2", "property": "shifts of the vibrations at Γ with pressure", "method": {"name": "harmonic modes at Γ, from force constants by perturbation theory in r²SCAN, in cells with 2% less and more volume, with the shape and atoms relaxed", "program": "The DFT code, with our own scripts for the modes and their slopes", "known_error": "In our tests on 14 insulators without moments, half of 62 measured slopes, all under 10 cm⁻¹ per GPa, were met within 0.4, and nine in ten within 1.1."}, "notes": ["A Grüneisen parameter is −d ln ν/d ln V, and a slope is that times the frequency over the bulk modulus, both at zero pressure and 0 K.", "In our tests, two codes' Grüneisen parameters differed by up to 0.15 for lines above 170 cm⁻¹, and mostly by up to 0.4 for those from 90 to 150, and none under 90 was compared. For a line near 90 cm⁻¹ that pressure softens fast, they were −5.9 and −4.4.", "Polar modes are taken at their transverse frequencies.", "The remaining notes are on the crystal's structure and ground state.", "The gap in r²SCAN is typically 20 to 30% too narrow, by our tests."], "structure": {"cell": {"a": 4.107, "b": 12.308, "c": 5.796}, "sites": [["Mg", "2a", 0, 0, 0], ["Cd", "4d", 0, 0.3347, 0.0031], ["S", "2b", 0, 0.5, 0.2676], ["S", "4d", 0, 0.162, 0.2444]], "relaxed_in": "r²SCAN", "starting_structure": "a calculated one from the Alexandria database"}, "values": {"highest_mode_slope_cm-1_per_GPa": 9.4, "highest_mode_gruneisen_parameter": 1.68, "least_gruneisen_parameter_of_modes_from_50_cm-1": -1.7, "modes": [{"frequency_cm-1": 54, "symmetry": "A2", "allowed_in": "Raman", "gruneisen_parameter": -1.7, "slope_cm-1_per_GPa": -1.5, "kinetic_energy_and_motion": "Cd 87%"}, {"frequency_cm-1": 87, "symmetry": "A1", "allowed_in": "Raman and infrared", "gruneisen_parameter": -0.2, "slope_cm-1_per_GPa": -0.3, "kinetic_energy_and_motion": "Cd 86%"}, {"frequency_cm-1": 88, "symmetry": "B1", "allowed_in": "Raman and infrared", "gruneisen_parameter": -1.6, "slope_cm-1_per_GPa": -2.3, "kinetic_energy_and_motion": "S 45%, Mg 38%, Cd 18%"}, {"frequency_cm-1": 96, "symmetry": "B2", "allowed_in": "Raman and infrared", "gruneisen_parameter": -0.1, "slope_cm-1_per_GPa": -0.1, "kinetic_energy_and_motion": "Cd 80%"}, {"frequency_cm-1": 176, "symmetry": "B2", "allowed_in": "Raman and infrared", "gruneisen_parameter": 1.11, "slope_cm-1_per_GPa": 3.2, "kinetic_energy_and_motion": "Cd 42%, S 34%, Mg 24%"}, {"frequency_cm-1": 187, "symmetry": "A1", "allowed_in": "Raman and infrared", "gruneisen_parameter": 1.18, "slope_cm-1_per_GPa": 3.7, "kinetic_energy_and_motion": "S 39%, Cd 38%, Mg 23%"}, {"frequency_cm-1": 240, "symmetry": "B1", "allowed_in": "Raman and infrared", "gruneisen_parameter": 1.6, "slope_cm-1_per_GPa": 6.4, "kinetic_energy_and_motion": "S 82%, Cd 17%; stretches Cd–S"}, {"frequency_cm-1": 259, "symmetry": "A2", "allowed_in": "Raman", "gruneisen_parameter": 1.64, "slope_cm-1_per_GPa": 7.0, "kinetic_energy_and_motion": "S 87%; stretches Cd–S"}, {"frequency_cm-1": 261, "symmetry": "B2", "allowed_in": "Raman and infrared", "gruneisen_parameter": 1.28, "slope_cm-1_per_GPa": 5.5, "kinetic_energy_and_motion": "S 82%; stretches Cd–S"}, {"frequency_cm-1": 265, "symmetry": "A1", "allowed_in": "Raman and infrared", "gruneisen_parameter": 1.34, "slope_cm-1_per_GPa": 5.9, "kinetic_energy_and_motion": "S 80%; stretches Cd–S"}, {"frequency_cm-1": 276, "symmetry": "B2", "allowed_in": "Raman and infrared", "gruneisen_parameter": 1.24, "slope_cm-1_per_GPa": 5.7, "kinetic_energy_and_motion": "S 95%; stretches Cd–S"}, {"frequency_cm-1": 279, "symmetry": "A1", "allowed_in": "Raman and infrared", "gruneisen_parameter": 1.37, "slope_cm-1_per_GPa": 6.3, "kinetic_energy_and_motion": "S 96%; stretches Cd–S"}, {"frequency_cm-1": 337, "symmetry": "B1", "allowed_in": "Raman and infrared", "gruneisen_parameter": 2.08, "slope_cm-1_per_GPa": 11.6, "kinetic_energy_and_motion": "Mg 54%, S 46%; stretches Mg–S"}, {"frequency_cm-1": 337, "symmetry": "B2", "allowed_in": "Raman and infrared", "gruneisen_parameter": 1.89, "slope_cm-1_per_GPa": 10.6, "kinetic_energy_and_motion": "Mg 52%, S 48%; stretches Mg–S"}, {"frequency_cm-1": 338, "symmetry": "A1", "allowed_in": "Raman and infrared", "gruneisen_parameter": 1.68, "slope_cm-1_per_GPa": 9.4, "kinetic_energy_and_motion": "Mg 53%, S 47%; stretches Mg–S"}], "bulk_modulus_GPa": 60, "percent_change_of_axes_for_1_percent_of_volume": {"a": 0.32, "b": 0.33, "c": 0.35}}, "ground_state": {"method": "r²SCAN", "program": "dft", "energy_above_hull_meV_per_atom": 12, "magnetic_order": "none"}, "notes_on_the_results": {"notes": ["A separate calculation of its harmonic spectrum, by frozen waves, found no imaginary mode at its own wavevectors."]}, "run_times": {"this_property": ["r²SCAN relaxation in a fixed cell, 8 runs (6 atoms, 243 k-points): from 11 s (1 step) to 25 s (4 steps) on 4 vCPUs (AMD EPYC), summing to 2.3 min.", "r²SCAN DFPT Γ-point phonons with their ground state, 3 runs (6 atoms, 120 k-points): 14 to 16 s each on 16 vCPUs (AMD EPYC), summing to 44 s.", "Together these used 21 vCPU-minutes."]}}